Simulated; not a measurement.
{"formula": "CsSb2S4", "space_group": "P-1", "property": "lattice thermal conductivity", "of": {"temperature_K": 600}, "method": {"name": "the phonons' Boltzmann equation with three-phonon, four-phonon and isotope scattering, and wave-like tunnelling between branches, on forces from r²SCAN+rVV10", "program": "The DFT code, phono3py 4.13 and FourPhonon 1.3, with our own scripts for the force constants", "known_error": "In our tests near 300 K, some in PBEsol, crystals that were too anharmonic for this method or had imaginary modes came out at 0.3 to 4 times the measured value."}, "notes": ["The crystal is taken as perfectly ordered, and any mixing of its elements on one kind of site, as in a solid solution, would usually lower the conductivity, and greatly if their masses differ widely.", "An element's sites are numbered in the order in which the structure lists them.", "Wavevectors q are in the reciprocal axes of the conventional cell.", "The values leave out spin–orbit coupling.", "The remaining notes are on the crystal's structure and ground state.", "The gap in r²SCAN+rVV10 is typically 20 to 30% too narrow, by our tests."], "caution": "Some of these results are doubtful; see the notes after them.", "structure": {"cell": {"a": 6.383, "b": 6.738, "c": 9.598, "alpha": 80.46, "beta": 88.55, "gamma": 75.43}, "sites": [["Cs", "2i", 0.177, 0.1653, 0.0667], ["Sb", "2i", 0.1612, 0.1842, 0.5468], ["Sb", "2i", 0.4195, 0.5952, 0.6763], ["S", "2i", 0.0863, 0.4779, 0.7154], ["S", "2i", 0.2068, 0.8445, 0.4072], ["S", "2i", 0.3142, 0.928, 0.7644], ["S", "2i", 0.4084, 0.577, 0.0759]], "relaxed_in": "r²SCAN+rVV10", "starting_structure": "a calculated one from the Materials Project"}, "values": {"conductivity_W_per_m_K": null}, "ground_state": {"method": "r²SCAN+rVV10", "program": "dft", "energy_above_hull_meV_per_atom": 0, "magnetic_order": "none"}, "notes_on_the_results": {"notes": ["The conductivity isn't settled, since at 600 K the calculated widths of its phonons are on average 9.5% of their frequencies, and we trust this perturbation theory only up to 8%. The fitted force constants give no imaginary phonon.", "The solution itself came to 0.59 W/(m K), as a mean over directions. That and the figures below may be far off, and count as no values. In our tests, crystals that were too anharmonic mostly came out at 0.4 to 0.9 times their measured conductivities, but CuI at 4 times. The force constants were fitted to the forces in 142 randomly displaced supercells, with Born charges found by perturbation theory with r²SCAN.", "By direction, the solution came to 0.45 W/(m K) along a, 0.81 along b and 0.53 along c, and its principal values are 0.34, 0.62 and 0.81. The lowest lies 38° from a.", "The heat capacity is 1.45 MJ/(m³ K). In displacements as large as classical thermal motion's, the cubic forces are 28% of the harmonic ones. The strongest bonds set that figure, which says little of a loosely held atom. Over all the modes, most of which carry little heat, the phonons' widths are on average 9.5% of their frequencies. Four-phonon collisions make 16% of the scattering of those that carry the heat.", "Half of the heat is carried by phonons below 26 cm⁻¹, and nine tenths below 89, in a spectrum that reaches 474 and whose widest gap runs from 348 to 474. Half is carried by free paths of over 9.0 nm, in modes that hold 0.66% of the heat capacity. Half is carried by phonons that are faster than 1.7 km/s, and half by those that live longer than 4.8 ps. These medians follow whichever modes still carry the heat, so more scattering can raise them. Those figures are of the mean over directions. In the worst one, half of the heat is carried by modes that hold 0.44% of the heat capacity, and the carriers' velocities have a median component that way of 0.98 km/s, and their lifetimes a median of 4.7 ps. In the best, those are 0.43%, 1.5 km/s and 4.7 ps.", "By frequency, in steps of 20 cm⁻¹ from zero, the shares of the heat are 35, 40, 9, 5, 3, 1, 1 and 1%, with 5% above 160. By branch, counted from the lowest at each wavevector, the first 6 carry 25, 29, 22, 2, 2 and 1%, and the other 36 together 18%.", "These are the 8 modes with the largest shares of the heat on this mesh of 567 wavevectors, each with its number of equivalent wavevectors, its frequency, speed and lifetime, and their joint share: branch 2 at q = (1/9, 0, 0), ×2, 12 cm⁻¹, 2.7 km/s, 25 ps, 3.6%; branch 2 at q = (0, 0, 1/7), ×2, 10 cm⁻¹, 2.7 km/s, 23 ps, 2.7%; branch 3 at q = (0, 1/9, 0), ×2, 20 cm⁻¹, 3.4 km/s, 11 ps, 2.4%; branch 3 at q = (0, 0, 1/7), ×2, 16 cm⁻¹, 3.5 km/s, 12 ps, 2.2%; branch 3 at q = (1/9, 0, 0), ×2, 15 cm⁻¹, 2.7 km/s, 15 ps, 2.1%; branch 1 at q = (0, 1/9, 0), ×2, 10 cm⁻¹, 2.0 km/s, 24 ps, 1.8%; branch 3 at q = (1/9, 1/9, 0), ×2, 23 cm⁻¹, 3.2 km/s, 8.8 ps, 1.7%; branch 1 at q = (1/9, 1/9, 0), ×2, 9 cm⁻¹, 2.2 km/s, 17 ps, 1.5%. The modes nearest Γ also stand for the longer waves that the mesh misses, so their shares, and those of the lowest frequencies, depend on the mesh. The four-phonon rates are sampled at random, so the lifetime and share of a mode that is scattered mostly that way can be far off.", "It would be 13% higher without four-phonon scattering, the same with one isotope of each element, and the same by relaxation times. Tunnelling between modes gives 37% of it, or 0.22 W/(m K), which is left out of the shares of the heat above. Our own correction for the longest sound waves, which phono3py's mesh samples poorly, gives 10% of the conductivity. In grains of 100 nm, whose walls scatter every phonon, it is 0.53 W/(m K), or 90% as much. That includes 0.22 W/(m K) of tunnelling, which was calculated again with the walls' scattering added to the modes' widths. Of the heat in those grains, tunnelling aside, half is carried below 28 cm⁻¹ and nine tenths below 103, and the lowest three branches carry 73%. With tunnelling, the conductivity within such a grain is 0.40 W/(m K) along a, 0.73 along b and 0.49 along c. Tunnelling isn't calculated again for the mean values without four-phonon scattering and with one isotope of each element, but is held at 0.22 W/(m K).", "By the fitted force constants, the lowest optical mode at Γ is 44 cm⁻¹, with 71% of its kinetic energy on Cs, 15% on Sb (13% on Sb1) and 13% on S; and the lowest mode of the waves that double the cell, at q = (1/2, 0, 1/2), is 21 cm⁻¹, with 72% of its kinetic energy on Sb (39% on Sb2 and 33% on Sb1) and 23% on S. Under 40 cm⁻¹ the fit can be off by tens of cm⁻¹, and can hide a weak instability. A mode can be low because its atoms are heavy, so these shares needn't show which atom is held most loosely.", "At 600 K its phonons are strongly damped. Heat then also shifts their frequencies, which is left out, and can change the value by a third or more.", "A separate calculation of its harmonic spectrum, by frozen waves, found no imaginary mode at its own wavevectors."]}, "run_times": {"this_property": ["Drawing of randomly displaced supercells: 2 s on 4 vCPUs (AMD EPYC).", "r²SCAN+rVV10 single point, 146 runs: from 12 s (42 atoms, 6 k-points) to 6.1 min (70 atoms, 2×2×2 k-mesh) on 4 vCPUs, summing to 2.0 h.", "r²SCAN DFPT permittivity and Born charges with their ground state (14 atoms, 40 k-points, further k-points of its own for the field's response): 4 s on one H100 GPU.", "phono3py and FourPhonon, phonon Boltzmann transport with three-phonon scattering and randomly sampled four-phonon processes, after a fit of force constants to given forces (14 atoms, 567 three-phonon q-points): 11 min on 16 vCPUs (Intel Xeon).", "Together these used 11 vCPU-hours and 4 s of an H100."]}}